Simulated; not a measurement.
{"formula": "HfTi3N4", "space_group": "Pm-3m", "property": "surface energy and work function", "of": {"face": "(1 1 0)", "termination": "half a plane of Ti2N2, with HfTiN2 at 1.53 Å beneath it as cut"}, "method": {"name": "r²SCAN on a slab", "program": "dft", "known_error": "In our r²SCAN tests, work functions were 0.2 eV too low on average and up to 0.7 (37 faces of 16 crystals), and five elements' mean surface energies within 21% of measurement; compounds' are untested."}, "notes": ["The surface stress is rough: in our test on one face of a metal, it went from 0.8 to 1.9 N/m with the mesh and the thickness.", "The cut leaves half of one plane on each side, and a face that ends in a whole plane can have very different values.", "The cut breaks 30.2 Ti–Ti (3.06 Å), 22.7 Hf–Ti (3.06 Å), 22.7 Ti–N (2.16 Å) and 7.6 Hf–N (2.16 Å) bonds per nm², for the two new faces together.", "The slab is bare and stoichiometric. A learned potential (PET-OMat) chose its cut and starting positions, from which r²SCAN relaxed it. A reconstruction may have been missed, and no other thickness was tried.", "The values leave out spin–orbit coupling."], "caution": "The crystal's structure or ground state is in some doubt; see the notes after the results.", "structure": {"cell": {"a": 4.325}, "sites": [["Hf", "1a", 0, 0, 0], ["Ti", "3c", 0, 0.5, 0.5], ["N", "1b", 0.5, 0.5, 0.5], ["N", "3d", 0.5, 0, 0]], "relaxed_in": "r²SCAN", "starting_structure": "an ordered model of a disordered alloy, made by putting other elements into a structure from the Materials Project or the Crystallography Open Database and relaxing it with the learned potential PET-OMat", "slab": {"atoms": 32, "thickness_A": 12.2, "surface_cell": {"a": 4.32, "b": 6.12, "gamma": 90.0}}}, "values": {"surface_energy_J_per_m2": 2.21, "work_function_eV": 2.91, "tensile_surface_stress_averaged_over_directions_N_per_m": 2.7, "outer_atoms_move_out_from_slab_middle_A": {"Ti": -0.3, "N": -0.08}}, "ground_state": {"method": "r²SCAN", "program": "dft", "energy_above_hull_meV_per_atom": 37, "magnetic_order": "none"}, "notes_on_the_results": {"notes": ["The remaining notes are on the crystal's structure and ground state.", "Another structure of this formula, one from Alexandria in space group Cmmm, lies 6 meV per atom below the crystal."]}, "run_times": {"this_property": ["The learned potential PET-OMat, first guess at the structure, which DFT may not use (8 atoms): 8 s on 4 vCPUs (Intel Xeon).", "The learned potential PET-OMat, screening and relaxations of candidate slabs, 3 runs (at most 112 atoms): from 22 s (1 face) to 54 s (7 faces) on 16 vCPUs (AMD EPYC), summing to 1.9 min.", "r²SCAN relaxation in a fixed cell, 4 runs (cell with vacuum): from 16 s (24 atoms, 81 k-points, 5 steps) to 1.7 min (48 atoms, 36 k-points, 6 steps) on 16 vCPUs (AMD EPYC), summing to 4.1 min.", "r²SCAN single point, 4 runs (cell with vacuum): from 15 s (24 atoms, 169 k-points) to 99 s (48 atoms, 78 k-points) on 16 vCPUs (AMD EPYC), summing to 4.2 min.", "r²SCAN single point, 3 runs (8 atoms): from 16 s (2,535 k-points) to 42 s (2,652 k-points) on 4 vCPUs (AMD EPYC), summing to 96 s.", "Together these used 2.9 vCPU-hours.", "These runs were for 4 cuts of its faces together."]}}